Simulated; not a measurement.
{"property": "cleavage", "host": "FePt", "host_structure": "L1₀", "plane": "(0 0 1)", "series": ["The cleavage of L1₀ FePt", "The cleavage of L1₀ crystals on (0 0 1)"], "definition": "The work of separation is the energy to part the crystal at a cut, per unit area, and so is the sum of the two new faces' energies. The rigid one moves the two sides apart with no atom relaxed, and the traction is its slope with the opening. The cut is the one with the lowest relaxed work that was found in the plane's own cell, and the lowest work also counts any wider cell that was searched. Griffith's toughness is the stress intensity at which a sharp mode-I crack on this plane releases the lowest work, by anisotropic elasticity in plane strain. It is given as a range over the directions of the crack's front. It leaves out lattice trapping and plastic flow, so a ductile metal's real toughness is far higher. The z axis is the plane's normal, so a slab's upper face is (0 0 1).", "method": "PBEsol in VASP 6.6.1 (a patched build), on 10 atoms that are 18.6 Å thick, in a cell of 2.69 × 2.69 Å, with about 12.5 Å of vacuum once they're apart. The learned potential PET-OMat ranked 1 cut of the plane's own cell, and searched the lowest for other forms, in 58 relaxations from shakes and bursts of heat. It searched 2 doubled cells and the 2×2 one likewise, for reconstructions and stepped cuts, in 1342 more. PBEsol then relaxed the starts that are listed, and every value and structure here is DFT's. No atom was added or removed, and a reconstruction of a longer period would be missed. Proposed forms in which a layer peels off were left out, since in a metastable crystal they begin another phase. So were clean faces on which the search's heat or hard shakes had put an atom on another element's site, or sunk one metal below another, which takes diffusion. The slab's middle, with 2 of its atoms, was held as in the crystal. The rest was relaxed on 121 k-points, and the energy is on 324 k-points, with Methfessel–Paxton smearing of 0.2 eV and, where its faces differ, a dipole correction. A relaxation had that only if the slab has a gap and its two vacuum levels differ by over 1 eV. The closed cell has the same points in the plane, and its cut was opened by lengthening its third vector, with fewer points along that as it opens, which can move the curve's tail by up to 3% of the work. All values are from plane waves to 600 eV and the PAW datasets Fe_sv_GW and Pt_sv_GW. Stresses were corrected for the basis's Pulay stress. The runs had collinear spin, from a ferromagnetic start. r²SCAN, RPBE and r²SCAN+rVV10 repeated the key energies, and the traction at PBEsol's peak, as single points on its structures, strained to their own lattices, but for r²SCAN+rVV10, which is on r²SCAN's. The other functionals had the starting moments of PBEsol's magnetic states, and tried no others. Bader's charges are from critic2. Neighbours are listed out to 3.24 Å, or to 1.22 times the nearest one's distance if that is more, and gaps are those on the k-mesh. There is no spin–orbit coupling, zero-point motion or temperature.", "known_errors": "The main method missed its check against published measurements, most of them taken from abstracts or at second hand: Griffith's toughness was off by 64% (1.3 MPa√m) at the median of 12 measured planes of metallic crystals, and too low in 9, as plastic flow adds to the real one, and the order was right in 60% of the pairs whose measurements differ by over 30%. The plane of lowest toughness was one that is seen to cleave most readily in 36 of 47 crystals. In a sample of planes, a finer k-mesh or a thicker slab moved the work by under 1%, but by 3% where a face reconstructs deeply. Single points in a second code, our DFT code, on the same structures gave most works within 2%, and all within about 4%. With dispersion a slab still attracts its images: twice the vacuum raised such functionals' works by up to 0.013 J/m², which is 3% of a layered crystal's. A harder search of the wider cells was then added wherever a wider form competes, except in metallic elements, but such a plane may have a still lower one. The traction is that of the cut of the lowest rigid work, and on the learned potential another cut's peak is over 10% lower in 4% of planes. r²SCAN overstates ferromagnetic metals' moments, so PBEsol is the main method here.", "rigid_work_of_separation_J_per_m2": {"PBEsol": 5.25, "r2SCAN": 4.82, "RPBE": 3.97, "r2SCAN+rVV10": 5.52}, "relaxed_work_of_separation_J_per_m2": {"PBEsol": 5.15, "r2SCAN": 4.73, "RPBE": 3.88, "r2SCAN+rVV10": 5.41}, "agreement_on_the_lowest_work": "The methods span 1.53 J/m², or 32% of their mean size.", "peak_traction_GPa": {"PBEsol": 35.1, "r2SCAN": 32.6, "RPBE": 27.8, "r2SCAN+rVV10": 34.6}, "agreement_on_the_traction": "The methods span 7.3 GPa, or 22% of their mean size.", "opening_at_the_peak_PBEsol_ang": 0.6, "Griffith_toughness_PBEsol_MPa_sqrt_m": [1.24, 1.28], "stiffness_along_the_normal_PBEsol_GPa": 347, "cut": {"bonds_broken_in_the_cell": "4 Fe–Pt of 2.66 Å", "outermost_atoms": "1 Fe on the upper face and 1 Pt on the lower", "gap_between_its_atomic_planes_ang": 1.86, "bonds_broken_per_nm2": 55.3, "rigid_work_per_broken_bond_PBEsol_eV": 0.59}, "perfect_crystal_PBEsol": {"space_group": "P4/mmm (123)", "conventional_cell_to_which_the_indices_refer": {"a_ang": 3.803, "c_ang": 3.715}, "atoms": [{"element": "Pt", "neighbours_ang": "8 Fe at 2.658, 4 Pt at 2.689", "bader_charge_e": -0.63, "moment_muB": 0.33}, {"element": "Fe", "neighbours_ang": "8 Pt at 2.658, 4 Fe at 2.689", "bader_charge_e": 0.63, "moment_muB": 2.84}]}, "rigid_opening_PBEsol": {"columns": ["opening_ang", "energy_J_per_m2", "traction_GPa", "largest_moment_muB"], "rows": ["0 | 0.0 | -0.07 | 2.84", "0.15 | 0.142 | 17.4 | 2.9", "0.3 | 0.49 | 28.0 | 2.94", "0.45 | 0.958 | 33.5 | 2.96", "0.6 | 1.477 | 35.1 | 2.98", "0.8 | 2.171 | 33.6 | 3.0", "1.05 | 2.954 | 28.6 | 3.01", "1.4 | 3.806 | 20.0 | 3.01", "1.9 | 4.557 | 10.7 | 3.0", "2.6 | 5.031 | 3.79 | 2.98", "3.6 | 5.211 | 0.61 | 2.97", "apart | 5.253 | – | 2.96"]}, "starts_on_the_coarser_mesh_PBEsol": [{"start": "the rigid cut", "work_J_per_m2": 5.15, "ended": "as the one given"}, {"start": "a shake of the best", "work_J_per_m2": 5.15}, {"start": "the potential's lowest", "cells": 4, "work_J_per_m2": 5.15}], "relaxed_slab_PBEsol": {"work_function_eV": {"upper_face": 4.56, "lower_face": 5.27}, "moment_muB_per_cell": 16.36, "outermost_atoms_of_the_upper_face": [{"element": "Fe", "depth_ang": 0.0, "moved_outwards_ang": -0.04, "moved_sideways_ang": 0.0, "neighbours_ang": "4 Pt at 2.623, 4 Fe at 2.689", "bader_charge_e": 0.35, "moment_muB": 2.95}, {"element": "Pt", "depth_ang": 1.81, "moved_outwards_ang": 0.01, "moved_sideways_ang": 0.0, "neighbours_ang": "4 Fe at 2.623, 4 Fe at 2.668, 4 Pt at 2.689", "bader_charge_e": -0.65, "moment_muB": 0.34}], "outermost_atoms_of_the_lower_face": [{"element": "Pt", "depth_ang": 0.0, "moved_outwards_ang": -0.1, "moved_sideways_ang": 0.0, "neighbours_ang": "4 Fe at 2.584, 4 Pt at 2.689", "bader_charge_e": -0.39, "moment_muB": 0.34}, {"element": "Fe", "depth_ang": 1.75, "moved_outwards_ang": 0.01, "moved_sideways_ang": 0.0, "neighbours_ang": "4 Pt at 2.584, 4 Pt at 2.674, 4 Fe at 2.689", "bader_charge_e": 0.7, "moment_muB": 2.91}], "structure": {"cell_ang": [[2.689, 0.0, 0.0], [0.0, 2.689, 0.0], [0.0, 0.0, 29.2]], "atoms_ang": ["Pt -1.345 -1.345 6.345", "Fe 0.000 0.000 8.095", "Pt -1.345 -1.345 9.975", "Fe 0.000 0.000 11.820", "Pt -1.345 -1.345 13.681", "Fe 0.000 0.000 15.538", "Pt -1.345 -1.345 17.397", "Fe 0.000 0.000 19.252", "Pt -1.345 -1.345 21.124", "Fe 0.000 0.000 22.930"]}}, "run_times": ["PBEsol relaxation of the crystal, in VASP (2 atoms): 320 s on 16 vCPUs (AMD EPYC).", "a search of cuts and their faces on the learned potential PET-OMat (10 atoms): 78 s on 16 vCPUs (AMD EPYC).", "PBEsol relaxation of a slab, in VASP (10 atoms): 546 s on 16 vCPUs (AMD EPYC).", "PBEsol relaxation of a slab, from a shake, in VASP (10 atoms): 2,438 s on 16 vCPUs (AMD EPYC).", "PBEsol single point of the closed cell, in VASP (10 atoms): 696 s on 16 vCPUs (AMD EPYC).", "PBEsol single point of a slab, in VASP, 3 runs (10 atoms): 1,137 to 1,322 s each on 16 vCPUs (AMD EPYC).", "a single point, in VASP, with no result: 3,853 s on 16 vCPUs (AMD EPYC).", "PBEsol single point of a partly opened cut, in VASP, 10 runs (10 atoms): 497 to 1,420 s each on 16 vCPUs (AMD EPYC, Intel Xeon).", "r²SCAN relaxation of the crystal, in VASP (2 atoms): 312 s on 16 vCPUs (AMD EPYC).", "r²SCAN single point of the closed cell, in VASP (10 atoms): 794 s on 16 vCPUs (Intel Xeon).", "r²SCAN single point of a slab, in VASP, 2 runs (10 atoms): 1,512 to 1,898 s each on 16 vCPUs (AMD EPYC).", "r²SCAN single point of a partly opened cut, in VASP (10 atoms): 1,062 s on 16 vCPUs (Intel Xeon).", "RPBE relaxation of the crystal, in VASP (2 atoms): 184 s on 16 vCPUs (AMD EPYC).", "RPBE single point of the closed cell, in VASP (10 atoms): 593 s on 16 vCPUs (AMD EPYC).", "RPBE single point of a slab, in VASP, 2 runs (10 atoms): 756 to 894 s each on 16 vCPUs (AMD EPYC).", "RPBE single point of a partly opened cut, in VASP (10 atoms): 653 s on 16 vCPUs (Intel Xeon).", "r²SCAN+rVV10 single point of the closed cell, in VASP (10 atoms): 1,307 s on 16 vCPUs (AMD EPYC).", "r²SCAN+rVV10 single point of a slab, in VASP, 2 runs (10 atoms): 2,286 to 2,492 s each on 16 vCPUs (AMD EPYC).", "r²SCAN+rVV10 single point of a partly opened cut, in VASP (10 atoms): 1,045 s on 16 vCPUs (AMD EPYC).", "a search of faces in a wider cell on the learned potential PET-OMat, 6 runs (20 to 40 atoms): 139 to 727 s each on 16 vCPUs (AMD EPYC, Intel Xeon).", "PBEsol relaxation of a slab, in VASP, 4 runs (40 atoms): 3,384 to 18,422 s each on 32 vCPUs (AMD EPYC).", "PBEsol phonons and stiffness of the unstrained crystal, in VASP (32 atoms): 9,352 s on 32 vCPUs (AMD EPYC)."]}